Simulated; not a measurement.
{"formula": "Sr2RhGa2", "space_group": "C2/m", "property": "Bader charges", "method": {"name": "r²SCAN, with Bader's analysis of the density", "program": "our DFT code", "known_error": "In our tests on over 100 crystals, our DFT code's and VASP's mean charges of an element differed by 0.01 e in the median, and by about 0.3 e at most, in perchlorates, where our DFT code's match a calculation with all the electrons."}, "notes": ["Sites are numbered by element in the order of the structure's list, and are given only where an element's atoms differ by 0.05 e or more.", "A Bader charge is not an oxidation state: in a salt it's usually smaller, and in an alloy it also counts how the atoms share the space.", "Our own script averages the atoms' charges, and gives any maximum of the density on a bond between two like atoms of a non-metal or metalloid to those atoms.", "Electrons between the atoms, as in an electride, count as an atom's unless the density has a maximum there."], "values": {"mean_charges_e": {"Sr": 1.29, "Rh": -1.31, "Ga": -0.64}, "charges_of_unlike_sites_e": {"Ga1": -0.19, "Ga2": -1.08}, "mean_basin_volumes_Å3": {"Sr": 21.4, "Rh": 27.8, "Ga": 28.9}}, "structure": {"cell": {"a": 11.798, "b": 4.339, "c": 11.298, "beta": 117.24}, "sites": [["Sr", "4i", 0.0054, 0, 0.1623], ["Sr", "4i", 0.1937, 0, 0.6168], ["Rh", "4i", 0.2944, 0, 0.1566], ["Ga", "4i", 0.3109, 0, 0.9401], ["Ga", "4i", 0.4973, 0, 0.6216]], "relaxed_in": "r²SCAN", "starting_structure": "a calculated one from the Alexandria database"}, "ground_state": {"method": "r²SCAN", "program": "our DFT code", "energy_above_hull_meV_per_atom": 64, "magnetic_order": "none"}, "run_times": {"this_property": ["Our DFT code, r²SCAN single point with Bader charges (10 atoms, 400 k-points): 21 s on 16 vCPUs (AMD EPYC)."]}}